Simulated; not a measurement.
{"formula": "CaZn2Al2", "space_group": "I4/mmm", "property": "electron–phonon coupling and superconductivity", "method": {"name": "Harmonic phonons and their coupling to the electrons by linear response in r²SCAN, without spin–orbit coupling, and then the isotropic Eliashberg equations, with an assumed μ* of 0.13, the conventional value (arXiv:cond-mat/9604124), which we take at the phonons' root mean square energy", "program": "dft", "known_error": "In our tests on 39 superconductors it gave 0.3 to 5.5 times the measured transition temperature, and typically 1.3 times, on 20 its λ was typically 1.5 times the value inferred from experiment, and a few metals that hardly superconduct, or don't, got transitions of up to 12 K."}, "notes": ["The mesh of phonons stands for a supercell 12 Å wide. The electrons' smearing of 0.4 eV, with which the phonons were calculated, can hide a weak charge-density wave. For the sums over the Fermi surface, the phonons and their coupling were interpolated onto a much denser mesh.", "A transition temperature of zero means that none was found down to 0.1 K."], "values": {"electron_phonon_coupling_lambda": 0.32, "lambda_by_the_element_that_moves": {"Ca": 0.06, "Zn": 0.14, "Al": 0.13}, "three_lowest_branches_share_of_lambda_percent": 28, "most_strongly_coupled_share_of_the_zone_that_gives_half_of_lambda_percent": 40, "superconducting_temperature_K": 0.0, "superconducting_temperature_at_other_mu_star_K": {"0.10": 0.17, "0.16": 0}, "superconducting_temperature_anisotropic_K": 0.0, "sommerfeld_coefficient_with_phonon_enhancement_mJ_per_K2_per_mol_of_formula_units": 5.2, "states_of_both_spins_at_fermi_level_per_eV_per_atom": 0.33, "plasma_energy_eV": 6.4, "root_mean_square_fermi_speed_1e6_m_per_s": 0.94, "coupling_weighted_logarithmic_mean_phonon_energy_meV": 19, "coupling_weighted_root_mean_square_phonon_energy_meV": 24, "lambda_times_mean_square_phonon_energy_meV2": 180, "phonon_energy_below_which_half_of_lambda_lies_meV": 22, "highest_phonon_energy_meV": 37}, "structure": {"cell": {"a": 4.11, "c": 11.241}, "sites": [["Ca", "2a", 0, 0, 0], ["Zn", "4e", 0, 0, 0.3908], ["Al", "4d", 0, 0.5, 0.25]], "relaxed_in": "r²SCAN", "starting_structure": "a calculated one from the Materials Project"}, "ground_state": {"method": "r²SCAN", "program": "dft", "energy_above_hull_meV_per_atom": 0, "magnetic_order": "none"}, "notes_on_the_results": {"notes": ["With an eighth of the points on the mesh for the Fermi surface, λ comes out within 1%. The full mesh's density of states is within 3% of the converged one. The phonons' own mesh wasn't refined. At q = (0.5, 0, 0.5) in the reciprocal axes of the cell that is given, where a distortion would double the primitive cell, the phonons are merely interpolated, so an instability there could be missed."]}, "run_times": {"this_property": ["r²SCAN single point, 2 runs (5 atoms): 4 s (100 k-points) and 8 s (864 k-points) on 4 vCPUs (AMD EPYC).", "r²SCAN relaxation (5 atoms, 400 k-points, 2 steps): 9 s on 4 vCPUs (AMD EPYC).", "r²SCAN DFPT electron–phonon coupling with its ground state, Boltzmann resistivity and Eliashberg equations (5 atoms, 432 k-points, 16-point q-mesh, 16,000-point fine k- and q-mesh): 58 min on 16 vCPUs (AMD EPYC).", "Together these used 15 vCPU-hours."]}}